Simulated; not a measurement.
{"material": "amorphous As₄₅Te₅₅", "nominal_atomic_percent": {"As": 45.0, "Te": 55.0}, "how_its_cells_were_made": "A learned potential (a NEP) cooled 6 melts of about 100 atoms (starting temperature 1200 K) at 0.7 K/ps, under 0.3 GPa, and another, PET-MAD, annealed them. VASP, in r²SCAN+rVV10 without spin, then relaxed each glass's atoms and volume at 0 K. The melts were cooled under a load, which was chosen to bring six trial glasses near their measured densities. So fast a quench leaves more disorder than a real glass has, and the composition may really crystallise or unmix.", "cell": "Number 6 of 6. One cell's values scatter about the glass's.", "atoms_in_the_cell": {"As": 46, "Te": 56}, "structure": {"method": "A learned potential's quench, last relaxed in r²SCAN+rVV10 by our DFT code.", "cubic_cell_side_angstrom": 14.897, "positions_angstrom": {"As": [[6.21, 9.38, 3.83], [1.92, 10.15, 4.76], [1.17, 12.27, 13.74], [9.05, 4.81, 5.26], [14.74, 0.47, 0.93], [1.36, 6.72, 13.23], [6.92, 3.67, 4.59], [7.48, 4.55, 1.02], [6.94, 5.86, 12.26], [13.34, 2.49, 10.25], [7.99, 9.51, 13.0], [4.88, 14.88, 7.67], [11.69, 11.61, 7.75], [5.4, 8.7, 6.06], [13.84, 0.16, 9.54], [6.12, 3.56, 11.94], [8.87, 7.84, 14.65], [0.65, 5.75, 6.09], [7.26, 13.94, 0.49], [10.24, 9.63, 7.3], [12.37, 14.31, 3.93], [14.63, 4.29, 1.12], [11.28, 11.33, 10.18], [1.3, 13.32, 1.12], [11.0, 13.74, 10.35], [5.38, 4.73, 6.21], [12.44, 7.37, 13.96], [6.87, 1.54, 7.57], [6.87, 0.39, 2.6], [10.28, 6.14, 13.55], [10.14, 13.54, 7.97], [3.58, 14.25, 1.45], [11.85, 6.63, 7.35], [5.89, 3.67, 8.37], [8.06, 4.85, 8.85], [14.38, 0.87, 3.37], [3.4, 3.23, 6.37], [4.41, 8.22, 2.49], [14.14, 6.98, 10.23], [4.57, 12.3, 2.75], [6.7, 6.56, 14.63], [9.31, 2.67, 11.01], [13.05, 10.92, 4.58], [8.14, 10.65, 6.43], [4.64, 6.56, 11.64], [6.33, 5.48, 2.99]], "Te": [[3.82, 12.13, 10.77], [3.28, 1.18, 9.39], [0.54, 8.16, 0.48], [2.94, 10.38, 1.9], [9.28, 11.98, 4.45], [1.29, 8.35, 11.16], [2.05, 9.78, 7.53], [12.61, 0.3, 7.25], [14.6, 8.85, 4.13], [8.08, 6.63, 6.87], [5.44, 2.78, 1.0], [1.66, 3.82, 4.53], [4.96, 14.34, 14.08], [10.45, 4.96, 1.03], [4.01, 3.31, 13.51], [3.32, 7.56, 4.82], [10.48, 1.15, 4.62], [0.87, 0.82, 7.82], [12.62, 6.59, 1.69], [2.35, 4.5, 11.17], [0.71, 4.58, 8.48], [13.69, 10.97, 11.24], [4.06, 8.52, 13.29], [9.27, 13.5, 12.4], [4.98, 7.19, 9.15], [4.38, 11.06, 6.72], [8.57, 8.7, 10.6], [2.0, 13.97, 11.87], [9.26, 1.56, 2.21], [7.18, 13.86, 4.79], [9.99, 11.14, 13.59], [11.16, 5.81, 9.78], [13.48, 12.74, 13.4], [13.82, 8.29, 7.89], [11.27, 13.55, 1.67], [13.89, 5.44, 12.93], [12.92, 11.27, 1.96], [13.31, 4.46, 6.65], [7.71, 12.4, 8.33], [13.15, 3.17, 3.01], [1.23, 12.77, 7.61], [7.71, 0.71, 9.93], [9.77, 3.4, 7.41], [1.03, 12.78, 4.82], [6.64, 11.56, 1.3], [0.54, 2.35, 11.86], [4.87, 11.39, 13.23], [11.59, 1.94, 12.16], [1.56, 6.05, 2.04], [3.93, 0.87, 5.38], [8.01, 7.51, 3.41], [8.02, 2.4, 13.28], [1.68, 2.36, 0.99], [6.33, 9.69, 9.39], [11.92, 8.2, 11.11], [11.0, 9.18, 4.8]]}}, "density": {"method": "The volume that VASP's r²SCAN+rVV10 gave after the learned potential's quench.", "known_error": "It was about 4% under the measured density in 32 chalcogenide glasses and films.", "g_per_cm3": 5.32}, "thermal_conductivity": {"method": "Calculated by the harmonic theory of Allen and Feldman, in r²SCAN+rVV10 without spin, by our plane-wave PAW DFT code. That relaxed the cell's atoms again at its volume, to 0.003 eV/Å, and found its force constants by perturbation theory, at 300 eV and Γ. They were interpolated to 4×4×4 wavevectors, with the long-ranged forces of the Born charges. A mode's diffusivity sums its couplings to the others by the heat flux, and we gave that sum's delta function a Gaussian's standard deviation of 0.31 meV, which is four spacings of the lower half of the modes. The modes have Bose–Einstein statistics, and the structure is frozen at every temperature. Anharmonicity, the long free paths of sound waves, any electrons' heat and a film's interfaces are left out.", "known_error": "It usually reads low, and it failed its check on changes. For about 35 chalcogenide glasses and films at room temperature, it gave a median of about 0.75 of the measured value, and 0.6 to 1.15 for eight in ten. Most bulk selenides read about 0.7, as did Ge₂Sb₂Te₅, the best-measured film, while one laboratory's films and two Te-rich glasses mostly read high. It followed the changes among bulk Ge–Ga–Se glasses, but among like tellurides it did worse than assuming none. Other temperatures are unchecked, and many such glasses soften or crystallise below 600 K.", "at_300_k_w_per_m_k": 0.134, "along_x_y_and_z_at_300_k_w_per_m_k": [0.159, 0.113, 0.129], "by_temperature_w_per_m_k": {"100 K": 0.126, "150 K": 0.13, "200 K": 0.132, "250 K": 0.133, "300 K": 0.134, "400 K": 0.134, "500 K": 0.135, "600 K": 0.135}}, "dielectric_response": {"method": "Perturbation theory in r²SCAN+rVV10 by our DFT code, on one shifted k-point, with the ions' part from the harmonic modes at Γ. One soft mode can dominate that part in a cell.", "known_error": "These weren't checked against measurements, and defect levels in a quenched cell's gap can inflate them. In 99 chalcogenide cells the electronic constant was a median 6% above that of a method in VASP, and the static one 9%. In this cell, the program warned that the k-points may be too few for this response.", "electronic_dielectric_constant": 17.1, "static_dielectric_constant": 34.3, "mean_born_charges_e": {"As": 0.88, "Te": -0.72}}, "run_times": ["r²SCAN+rVV10 relaxation, perturbation theory with a field and Allen–Feldman sums in our DFT code (102 atoms): 3,216 s on 16 vCPUs (AMD EPYC)."]}